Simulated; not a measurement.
{"formula": "RbRh(PO4)2", "space_group": "C2/m", "property": "refractive index and optical absorption", "method": {"name": "r²SCAN by independent particles, moved to HSE06's gap, without excitons, local fields, phonons or spin–orbit coupling", "program": "dft", "known_error": "We have no test on magnets, and in our tests on 54 other crystals with direct gaps over 1.2 eV, it missed the refractive index measured below the gap by 3% on average."}, "notes": ["The onsets share the error of HSE06's gap. In our one test on a magnet of a 4d or 5d metal HSE06's gap was about 2 eV wider than the measured one, and in 44 magnetic insulators of 3d metals it missed by 0.7 eV on average.", "The remaining notes are on the crystal's structure and ground state.", "r²SCAN can choose the wrong magnetic order, or give one to a crystal that really has none."], "caution": "Some of these results are doubtful; see the notes after them.", "values": {"refractive_index_at_long_wavelengths": 2.82, "electronic_permittivity": 7.94, "refractive_index_at_589_nm": 0.79, "refractive_index_at_589_nm_by_polarisation": {"at 15° from b": 0.54, "at 38° from c": 0.93, "at 43° from a": 1.18}, "birefringence_at_long_wavelengths": 0.829, "birefringence_at_589_nm": 0.637, "abbe_number": null, "onset_of_direct_absorption_at_1_per_μm_eV": 1.09, "onset_above_band_gap_eV": 0.01, "onset_of_direct_absorption_at_10_per_μm_eV": 1.15, "direct_absorption_at_589_nm_per_μm": 44, "efficiency_of_an_ideal_solar_cell_0.5_μm_thick_by_direct_absorption_percent": 32.2}, "structure": {"cell": {"a": 8.018, "b": 5.194, "c": 8.297, "beta": 95.83}, "sites": [["Rb", "2a", 0, 0, 0], ["Rh", "2c", 0, 0, 0.5], ["P", "4i", 0.3743, 0, 0.6851], ["O", "4i", 0.2426, 0, 0.5337], ["O", "4i", 0.3141, 0, 0.8483], ["O", "8j", 0.0104, 0.2603, 0.3326]], "relaxed_in": "r²SCAN", "starting_structure": "a calculated one from the Open Quantum Materials Database"}, "ground_state": {"method": "r²SCAN", "program": "dft", "energy_above_hull_meV_per_atom": 45, "magnetic_order": "antiferromagnetic"}, "notes_on_the_results": {"notes": ["Every transition is moved up by 0.76 eV, which makes the least direct gap 1.09 eV, as in HSE06. That is also its band gap, to within 0.02 eV.", "The transition across r²SCAN's least direct gap is forbidden or nearly so: its Kane energy 2|p|²/m is under 0.01 eV. No transition at that point up to 3.0 eV higher has a mean Kane energy of 1 eV. But absorption is strong just above that gap, so the transition across the least direct gap doesn't describe the edge.", "The polarisations' onsets lie close together: their spread, from where one reaches 1 per μm to where all do, is 0.03 eV.", "Up to 8 eV, the mean ε₂, smoothed by 0.1 eV, has peaks of 16 at 1.5 eV, 2.9 at 4.6 eV and 2.7 at 6.1 eV.", "Light of 589 nm lies above the direct gap, so the index there is the real part of a complex one, which we haven't tested and which can change fast with the wavelength. The mean index doesn't rise from 656 nm to 486, where it is 1.96 and 1.10, so it has no Abbe number.", "Sunlight (AM1.5G) offers 44.5 mA/cm² above the band gap of 1.08 eV, of which a film 500 nm thick on a mirror, with no reflection at its front, absorbs 44.3. With only the radiative loss of a perfect absorber with that gap, a film's efficiency would be 32.2%. That is as uncertain as the absorption near the edge.", "The shift exceeds the gap that it corrects, so the strength of the absorption near the edge is uncertain. Where that absorption is strong, the index is uncertain too, even at long wavelengths. In a magnet one shift for all transitions is crude, and those within an ion's own shell, which colour many such crystals, are missing. Its magnetic order, with its orbitals, has less symmetry than the given structure, and so adds to any difference between polarisations. Domains, or warmth, would average that part out.", "HSE06 can hold up moments and open a false gap in a compound of a 4d or 5d metal that is really a metal, as many ruthenates and molybdates are.", "The remaining notes are on the crystal's structure and ground state.", "In its magnetic order, a distortion shifts atoms by up to 0.02 Å, which is averaged out in the structure that is given.", "Without a U, the gap in r²SCAN of a compound with moments on an open d shell can be several times too narrow.", "The ground state leaves out spin–orbit coupling, which is strong on Rh, and can change or remove the moments, and with them the order and any gap."]}, "run_times": {"this_property": ["HSE06 single point with band energies (24 atoms, 32 k-points, bands at 3 k-points, spin-polarised): 2.0 min on 16 vCPUs (Intel Xeon).", "r²SCAN single point with independent-particle optics (24 atoms, 128 k-points, 167 bands, k·p interpolation between the k-points, spin-polarised): 2.1 min on 16 vCPUs (Intel Xeon).", "r²SCAN single point with independent-particle optics (24 atoms, 128 k-points, 1 k-point for the optics, 38 empty bands, spin-polarised): 66 s on 16 vCPUs (Intel Xeon).", "Together these used 82 vCPU-minutes."]}}